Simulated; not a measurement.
{"formula": "IrAs3", "space_group": "Im-3", "property": "the thermal expansion, the Grüneisen parameter, and the volume and bulk modulus when warm", "method": {"name": "quasi-harmonic phonons, starting from the crystal as relaxed in r²SCAN", "program": "The DFT code; the learned potential PET-OMAD; the learned potential PET-MAD; the learned potential PET-OMat", "settings": {"functional": "r2SCAN", "axes": false}, "run_in": "r²SCAN", "by_quantity": ["bulk modulus: r²SCAN, Reuss's bound at 300 K", "Grüneisen parameter, linear thermal expansion: r²SCAN, quasi-harmonic to first order, at 300 K", "heat capacity: r²SCAN, quasi-harmonic to first order, at constant pressure, with the electrons' part, if any, at 300 K", "mean linear thermal expansion: r²SCAN, quasi-harmonic to first order"], "in_general": "Phonons at a few wavevectors are calculated with the crystal pulled and pushed, after relaxing it in the chosen functional. Grüneisen's relation gives the expansion, at the volume of 0 K. Further anharmonicity and magnetic disorder are left out. For 50 simple crystals at 300 K, PBEsol and r²SCAN were typically 5–10% off measurement, and one time in ten a quarter off (Adachi, 2009; Corruccini and Gniewek, 1961; others). The DFT code gives the forces and stresses. Our own scripts take the compliance and the phonons by finite differences, and sum over the modes. Learned potentials, on structures that they relaxed, usually guide the choice of wavevectors and swelling.", "caveats": ["Learned potentials only chose its wavevectors and screened its stability.", "This first-order formula was chosen here over the full quasi-harmonic one because it matched measured expansions better, and this crystal may have been among those compared."]}, "caution": "Some of these results are doubtful; see the notes after them.", "values": {"mean_linear_thermal_expansion_at_300_K_by_r²SCAN_in_10⁻⁶/K": 6.0, "mean_linear_thermal_expansion_from_300_to_1000_K_by_r²SCAN_in_10⁻⁶/K": 6.4, "mean_Grüneisen_parameter_at_300_K_by_r²SCAN": 1.3, "thermal_pressure_coefficient_at_300_K_by_r²SCAN_in_MPa/K": 2.56, "Reuss_bulk_modulus_at_300_K_by_r²SCAN_in_GPa": "139.7 (and 143.5 at 0 K without vibrations)", "heat_capacity_at_constant_pressure_at_300_K_by_r²SCAN_in_J/(K·mol_of_atoms)": 23.1, "volume_at_300_K_with_vibrations_by_r²SCAN_in_Å³_per_atom": "19.42 (and 19.29 without them)", "mean_linear_thermal_expansion_at_300_K_in_the_full_quasi-harmonic_approximation_by_r²SCAN_in_10⁻⁶/K": 6.2, "share_of_the_positive_part_of_the_expansion_at_300_K_that_modes_with_a_negative_Grüneisen_parameter_cancel_by_r²SCAN_in_%": 0}, "structure": {"cell": {"a": 8.514}, "sites": [["Ir", "8c", 0.25, 0.25, 0.25], ["As", "24g", 0, 0.1451, 0.3479]], "relaxed_in": "r²SCAN", "starting_structure": "a measured one from the Crystallography Open Database"}, "notes_on_the_results": {"notes": ["Thermal expansion, quasi-harmonic to first order, in the DFT code with r²SCAN. The phonons are frozen waves at one special wavevector, in a supercell of 32 atoms, with the crystal pulled and pushed by up to 0.8%. The wavevectors were chosen by the learned potentials PET-OMAD and PET-MAD, which give 6.5 and 8.0 × 10⁻⁶/K for the mean coefficient, on structures that the potentials relaxed and DFT didn't. In our tests such a set typically missed a denser one's mean coefficient by 1%, and one time in ten by 4%.", "At 300 K the mean linear coefficient is 6.0 × 10⁻⁶/K. The mean coefficient is 3.1 at 100 K, 5.4 at 200 K, 6.3 at 400 K, 6.4 at 500 K, 6.5 at 700 K, 6.6 at 1000 K and 6.6 at 1300 K, and averages 6.4 from 300 to 1000 K. The modes and the stiffness are kept as at 0 K, so a real crystal's coefficient usually rises further when hot.", "At 300 K the coefficient is the mean Grüneisen parameter, 1.30, times the heat capacity, 1.97 J/(K cm³), over three times the bulk modulus, 141.7 GPa by Reuss's bound, all at the volume that zero-point motion gives at 0 K. The first two multiply to the thermal pressure coefficient, by which the pressure rises at fixed volume: 2.56 MPa/K. The full quasi-harmonic approximation, which lets the crystal soften as it swells and here, as a simplification, takes each frequency as a straight line in the strain, gives 6.2 × 10⁻⁶/K, and in insulators tends to overshoot.", "The lowest third of the modes, at 123 cm⁻¹ on average and with 59% of their kinetic energy on As, have a Grüneisen parameter of 0.82, and add 1.3 × 10⁻⁶/K to the mean coefficient. For the middle third (206 cm⁻¹, 76% on As) those are 1.42 and 2.2, and for the highest (269 cm⁻¹, 90% on As) 1.70 and 2.5. In our test, a finer set of wavevectors typically moved such a parameter by under 0.1, but by up to 0.4, and a frequency by up to 6%. No mode at these wavevectors has a negative Grüneisen parameter.", "Zero-point motion changes the static crystal's volume by +0.31%, and warming to 300 K by a further +0.34%, which makes 19.42 Å³ per atom. That takes the bulk modulus from the static crystal's 143.5 GPa to 139.7. The heat capacity at 300 K is 23.0 J/(K·mol of atoms) at constant volume, and 23.1 at constant pressure.", "The calculated modes' frequencies follow, in cm⁻¹ at the volume of 0 K, with each one's Grüneisen parameter under an even pressure in brackets. At H: 3 × 80 (0.26), 3 × 106 (0.79), 3 × 127 (0.90), 3 × 142 (1.07), 3 × 150 (0.73), 2 × 158 (1.90), 160 (2.01), 3 × 163 (0.52), 3 × 211 (1.48), 3 × 223 (1.54), 2 × 225 (1.64), 236 (1.39), 3 × 251 (1.79), 3 × 251 (1.97), 2 × 254 (1.37), 3 × 266 (1.96), 3 × 275 (1.56), 279 (1.69), 2 × 287 (1.65), 314 (1.21).", "In DFT the crystal is stable at the wavevectors that were calculated, near the volume that zero-point motion gives it, and hasn't been tested elsewhere. It is stable throughout the zone in the learned potentials PET-OMAD, PET-MAD and PET-OMat, on structures that the potentials relaxed and DFT didn't. Left out are defects, melting and other changes of phase, and any anharmonicity beyond the modes' shift with strain."], "on_the_method": {"caveats": ["The wavevectors were chosen by the learned potentials PET-OMAD and PET-MAD, which give 6.5 and 8.0 × 10⁻⁶/K for the mean coefficient, on structures that the potentials relaxed and DFT didn't. In our tests such a set typically missed a denser one's mean coefficient by 1%, and one time in ten by 4%.", "For the middle third (206 cm⁻¹, 76% on As) those are 1.42 and 2.2, and for the highest (269 cm⁻¹, 90% on As) 1.70 and 2.5. In our test, a finer set of wavevectors typically moved such a parameter by under 0.1, but by up to 0.4, and a frequency by up to 6%."]}}, "run_times": {"this_calculation": ["The learned potential PET-OMAD, relaxation, and quasi-harmonic phonons in supercells (16-atom unit cell): 2.4 min on 4 vCPUs (AMD EPYC).", "The learned potential PET-MAD, relaxation, and quasi-harmonic phonons in supercells (16-atom unit cell): 2.4 min on 4 vCPUs (AMD EPYC).", "The learned potential PET-OMat, relaxation, and quasi-harmonic phonons in supercells (16-atom unit cell): 2.4 min on 4 vCPUs (AMD EPYC).", "r²SCAN single point, 10 runs (16 atoms, 6×6×6 k-mesh): 14 to 35 s each on 4 vCPUs, summing to 4.5 min.", "r²SCAN single point, 6 runs (32 atoms, 96 k-points): 62 s to 1.8 min each on 16 vCPUs (AMD EPYC), summing to 9.2 min.", "Together these used 3.2 vCPU-hours."]}}